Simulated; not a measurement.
{"formula": "Ga0.75Fe0.25N", "space_group": "F-43m", "property": "random alloy", "of": {"alloy": "Ga1-xFexN", "x": 0.25}, "method": {"name": "r²SCAN on a special quasirandom cell of 64 atoms, at 0 K and without the entropy of mixing; the gap is HSE06's without spin–orbit coupling, from that cell's highest filled level to its lowest empty one", "program": "The DFT code, and icet 4.0 for the arrangement", "known_error": "In our tests on 44 magnetic insulators of 3d metals, HSE06 missed the measured gap, mostly an edge of absorption, by 0.7 eV on average, and was usually too wide."}, "notes": ["The gap is that of one small arrangement, whose outermost levels may lie on a few atoms, so it can differ in a larger cell.", "Among measured and predicted phases the hull is of GaN (P6_3mc) and FeN (F-43m), and lies 5 meV per atom below the end members in this structure, from which the mixing energy is taken.", "The cell's spins were started in the antiferromagnetic order that was found for FeN. No other start was tried, so a lower state may exist, and a real alloy's spins may be disordered. The mixing energy is taken from each end member's own lowest state, which for GaN has no moments.", "Without a U, r²SCAN's gap in a compound with moments on an open d shell can be several times too narrow, or missing.", "HSE06 can hold up the moments of an open d shell, and open a false gap in a compound that is really a metal, or make a real gap far too wide.", "r²SCAN can choose the wrong magnetic order for an end member, or give one to a crystal that really has none.", "The distances are means over each shared site's 4 nearest atoms."], "structure": {"cell": {"a": 4.501}, "sites": [[{"Ga": 0.75, "Fe": 0.25}, "4a", 0, 0, 0], ["N", "4c", 0.25, 0.25, 0.25]], "relaxed_in": "r²SCAN", "starting_structure": "one between the relaxed GaN and FeN, both begun in the structure of GaN, which is a calculated one from the Open Quantum Materials Database"}, "values": {"band_gap_eV": 2.79, "mixing_energy_meV_per_atom": 50.1, "interaction_parameter_eV_per_shared_site": 0.534, "formation_energy_eV_per_atom": -0.472, "net_spin_moment_μB_per_atom": 0.0, "mean_sizes_of_spin_moments_in_atomic_spheres_μB": {"Fe": 3.44, "N": 0.07}, "density_g_per_cm3": 5.84, "volume_Å3_per_atom": 11.4, "volume_above_vegards_law_percent": 1.2, "mean_nearest_neighbour_distances_Å": {"Ga–N": 1.95, "Fe–N": 1.96}}, "ground_state": {"method": "r²SCAN", "program": "dft", "energy_above_hull_meV_per_atom": 55}, "notes_on_the_results": {"notes": ["The search for the arrangement kept half of the Fe atoms on the sites of each direction of spin, as a random alloy has them on average.", "The structure is the supercell's average, in GaN's symmetry, and the atoms lie up to 0.05 Å from its sites. A learned potential took the relaxation's first steps, and DFT finished it.", "The formation energy is relative to α-Ga, ferromagnetic bcc Fe and N₂ molecules."]}, "run_times": {"this_property": ["r²SCAN single point, 40 runs: from 3 s (2 atoms, 7×7×7 k-mesh, spin-polarised) to 26 s (8 atoms, 1,024 k-points, spin-polarised, light settings) on 4 vCPUs, summing to 7.5 min.", "r²SCAN single point, 4 runs (spin-polarised): from 6 s (8 atoms, 864 k-points, light settings) to 3.7 min (64 atoms, 48 k-points) on 16 vCPUs, summing to 4.2 min.", "r²SCAN relaxation, 13 runs: from 4 s (2 atoms, 7×7×7 k-mesh, 2 steps) to 24 s (2 atoms, 21×21×21 k-mesh, spin-polarised, 6 steps) on 4 vCPUs, summing to 3.0 min.", "r²SCAN relaxation, 6 runs (spin-polarised): from 7 s (8 atoms, 600 k-points, 4 steps) to 5.3 min (64 atoms, 36 k-points, 5 steps) on 16 vCPUs, summing to 6.5 min.", "r²SCAN single point with band energies, 2 runs (2 atoms, 7×7×7 k-mesh): 3 s (bands at 96 k-points) and 3 s (bands at 2 k-points) on 4 vCPUs (AMD EPYC 9R45).", "r²SCAN single point with band energies, 5 runs (spin-polarised): from 14 s (8 atoms, 3,456 k-points, bands at 11 k-points) to 15 min (64 atoms, 48 k-points, bands at 53 k-points) on 16 vCPUs, summing to 29 min.", "The learned potential PET-OMat, first guess at the structure, which DFT may not use (2 atoms): 10 s on 4 vCPUs (AMD EPYC).", "The learned potential PET-OMat, relaxations of the shaken end members, with the choice of their supercell (64 atoms): 20 s on 4 vCPUs (AMD EPYC).", "icet and the learned potential PET-OMat, search for a special quasirandom structure, and its relaxation to start DFT from, 2 runs (64 atoms): 30 to 32 s each on 4 vCPUs (AMD EPYC).", "HSE06 single point with band energies (64 atoms, 8 k-points, bands at 1 k-point, spin-polarised): 6.8 min on 32 vCPUs (Intel Xeon).", "Together these used 15 vCPU-hours.", "Its runs, timed or not, include those on its pure end members."]}}